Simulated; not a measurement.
{"formula": "Ag3(PF6)Cl2", "space_group": "C2/m", "property": "refractive index and optical absorption", "method": {"name": "r²SCAN by independent particles, moved to HSE06's gap, without excitons, local fields, phonons or spin–orbit coupling", "program": "dft", "known_error": "In our tests on 54 crystals with direct gaps over 1.2 eV, it missed the refractive index measured below the gap by 3% on average, while Abbe numbers were about a quarter too high, and absorption near the edge was often only half the measured."}, "notes": ["The onsets share the error of HSE06's gap. In our tests on 80 compounds of Cu or Ag, HSE06 missed the measured gap by 0.35 eV on average, and was usually too narrow.", "The remaining notes are on the crystal's structure and ground state.", "r²SCAN puts Cu's and Ag's filled d levels too high, so such a compound's gap is typically 1 to 2 eV too narrow, and can close."], "values": {"refractive_index_at_long_wavelengths": 1.69, "electronic_permittivity": 2.86, "refractive_index_at_589_nm": 1.72, "refractive_index_at_589_nm_by_polarisation": {"at 34° from a": 1.67, "along b": 1.71, "at 38° from c": 1.76}, "birefringence_at_long_wavelengths": 0.075, "birefringence_at_589_nm": 0.082, "abbe_number": 40, "onset_of_direct_absorption_at_1_per_μm_eV": 4.84, "onset_above_band_gap_eV": 1.2, "onset_of_direct_absorption_at_10_per_μm_eV": 5.6, "direct_absorption_at_589_nm_per_μm": 0, "efficiency_of_an_ideal_solar_cell_0.5_μm_thick_by_direct_absorption_percent": 0.0}, "structure": {"cell": {"a": 13.391, "b": 6.497, "c": 4.567, "beta": 94.15}, "sites": [["Ag", "2a", 0, 0, 0], ["Ag", "4f", 0.25, 0.25, 0.5], ["P", "2d", 0, 0.5, 0.5], ["Cl", "4i", 0.1854, 0, 0.1247], ["F", "4i", 0.4144, 0, 0.7302], ["F", "8j", 0.0608, 0.323, 0.6894]], "relaxed_in": "r²SCAN", "starting_structure": "a calculated one from the Alexandria database"}, "ground_state": {"method": "r²SCAN", "program": "dft", "energy_above_hull_meV_per_atom": 0, "magnetic_order": "none"}, "notes_on_the_results": {"notes": ["Every transition is moved up by 1.08 eV, which makes the least direct gap 3.69 eV, as in HSE06. The band gap in HSE06 is 3.64 eV, and without phonons nothing is absorbed between the two.", "The transition across r²SCAN's least direct gap, at Γ, is forbidden or nearly so: its Kane energy 2|p|²/m is under 0.01 eV. The first transition at that point whose mean Kane energy is 1 eV or more lies 2.40 eV higher.", "Direct absorption that is under 1 per μm, but can still matter in a thick piece, begins at the least direct gap of 3.69 eV.", "Some polarisation reaches 1 per μm at 4.58 eV, and at 5.41 eV all of them do, a spread of 0.83 eV. The first polarisation lies along b and the last nearly perpendicular to the bc plane, 90° apart.", "Up to 11 eV, the mean ε₂, smoothed by 0.1 eV, has peaks of 2.2 at 7.2 eV, 2.7 at 8.1 eV and 2.9 at 9.4 eV."]}, "run_times": {"this_property": ["HSE06 single point with band energies (12 atoms, 48 k-points, bands at 3 k-points): 12 s on 16 vCPUs (AMD EPYC).", "r²SCAN single point with independent-particle optics (12 atoms, 90 k-points, 100 bands, k·p interpolation between the k-points): 65 s on 4 vCPUs (Intel Xeon).", "r²SCAN single point with independent-particle optics (12 atoms, 90 k-points, 1 k-point for the optics, 21 empty bands): 29 s on 4 vCPUs (Intel Xeon).", "Together these used 9.5 vCPU-minutes."]}}